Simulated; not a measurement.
{"material": "amorphous Nb₆₈La₃₂ oxide", "nominal_atomic_percent": {"La": 10.06, "Nb": 21.38, "O": 68.55}, "how_its_cells_were_made": "The learned potential PET-MAD-S 1.6 cooled 6 melts of about 102 atoms (starting temperature 3300 to 4100 K) at 74 to 89 K/ps, with its pressure corrected to DFT's, to 45% of their starting temperature, and then to 300 K in a few ps. VASP, in r²SCAN+rVV10 without spin, then relaxed each glass's atoms and volume at 0 K. Springs kept the hot anions from pairing. So fast a quench leaves more disorder than a real glass has, and the composition may really crystallise or unmix.", "cells": 6, "density": {"method": "The volume that VASP's r²SCAN+rVV10 gave after the learned potential's quench.", "known_error": "It was 4% from the measured density (root mean square) in 45 oxide glasses and dense films.", "g_per_cm3": 5.04}, "thermal_conductivity": {"method": "Calculated by the harmonic theory of Allen and Feldman, in r²SCAN+rVV10 without spin, by our plane-wave PAW DFT code. That relaxed each cell's atoms again at its volume, to 0.003 eV/Å, and found its force constants by perturbation theory, at 500 eV and Γ. They were interpolated to 4×4×4 wavevectors, with the long-ranged forces of the Born charges. A mode's diffusivity sums its couplings to the others by the heat flux, and we gave that sum's delta function a Gaussian's standard deviation of 0.97 to 1 meV, which is four spacings of the lower half of the modes. The modes have Bose–Einstein statistics, and the structure is frozen at every temperature. Anharmonicity, the long free paths of sound waves, any electrons' heat and a film's interfaces are left out.", "known_error": "It usually reads low, and it failed its check on films. For about 55 bulk oxide glasses at room temperature, it gave a median 0.8 of the measured value, and 0.65 to 1.1 for eight in ten. About a quarter of those were measured as diffusivities, which we multiplied by our own heat capacities. For 19 oxide and nitride films the median was 0.8 too, but that range was 0.5 to 1.6, and it predicted the changes between one laboratory's films no better than assuming none. In–Zn and In–Ga–Zn oxides read 0.45 to 0.75, and no oxide of Hf or Zr could be checked. Other temperatures are nearly unchecked, and the cold values can be much lower still, as Si₃N₄'s was at 100 K.", "numerical_tests": "In tests on three to fourteen oxide cells each, other k-points, a higher cutoff or HSE06 moved the value at 300 K by under 2%. Twice the atoms moved Al₂O₃'s by 2%, and SiO₂'s by −1 ± 8%. VASP's force constants, with our own sum, agreed within 3% in two cells.", "cautions": ["Some of these results are doubtful; see the notes after them."], "at_300_k_w_per_m_k": 0.684, "its_standard_error_over_the_cells": 0.02, "by_cell_at_300_k_w_per_m_k": {"1": 0.615, "2": 0.685, "3": 0.703, "4": 0.687, "5": 0.65, "6": 0.767}, "thermal_diffusivity_at_300_k_mm2_per_s": 0.32, "by_temperature_w_per_m_k": {"100 K": 0.368, "150 K": 0.49, "200 K": 0.576, "250 K": 0.639, "300 K": 0.684, "400 K": 0.744, "500 K": 0.778, "600 K": 0.798}, "notes_on_the_results": {"cautions": ["In cells 5 and 6, some interpolated modes away from Γ are imaginary, and are left out."]}}, "minimum_thermal_conductivity": {"method": "Cahill and Pohl's formula, for comparison, with the speeds of sound from Voigt's averages of VASP's r²SCAN+rVV10 elastic constants. For those a learned potential proposed how the ions follow a strain.", "known_error": "For about 75 oxides and nitrides, the value at 300 K was a median 1.0 times the measured one, and 0.7 to 1.6 for eight in ten. Such cells' Young's moduli average about a fifth under the measured ones, so the speeds are probably a tenth low.", "longitudinal_and_transverse_speeds_km_per_s": [4.51, 2.31], "at_300_k_w_per_m_k": 0.78, "at_high_temperature_w_per_m_k": 0.84}, "thermodynamics": {"method": "Our harmonic sums over the same r²SCAN+rVV10 modes of our DFT code, at constant volume.", "known_error": "They weren't checked against measurements. They leave out anharmonicity, expansion, the glass transition and the configurational entropy.", "heat_capacity_j_per_g_k": {"100 K": 0.191, "150 K": 0.277, "200 K": 0.342, "250 K": 0.389, "300 K": 0.425, "400 K": 0.471, "500 K": 0.497, "600 K": 0.514}, "vibrational_entropy_at_300_k_j_per_k_and_mole_of_atoms": 21.4, "zero_point_energy_mev_per_atom": 66.8}, "vibrations": {"method": "Our sums over the same harmonic r²SCAN+rVV10 modes and Allen–Feldman diffusivities of our DFT code, with the cells pooled. A participation ratio is 1 where all atoms share a mode's energy equally.", "known_error": "They weren't checked against measurements. In four cells of various glasses, VASP's wavenumbers agreed within about 5 cm⁻¹ (root mean square). So small a cell describes the lowest band poorly, and overstates a localised mode's participation ratio.", "columns": ["per cent of the modes", "their mean diffusivity in mm²/s", "per cent of the conductivity at 300 K", "their mean participation ratio at Γ", "per cent of the infrared intensity at Γ, by the Born charges of every cell"], "by_wavenumber_per_cm": {"0 to 50": [2.8, 0.721, 8.2, 0.2, 0.3], "50 to 100": [8.6, 0.472, 16.4, 0.26, 1.3], "100 to 150": [10.0, 0.376, 14.9, 0.35, 3.2], "150 to 200": [9.6, 0.31, 11.6, 0.42, 5.0], "200 to 250": [9.2, 0.28, 9.6, 0.42, 5.3], "250 to 300": [8.4, 0.277, 8.3, 0.4, 7.3], "300 to 350": [8.0, 0.263, 7.1, 0.37, 7.9], "350 to 400": [7.0, 0.251, 5.6, 0.34, 6.7], "400 to 450": [5.7, 0.239, 4.0, 0.29, 6.8], "450 to 500": [4.6, 0.206, 2.6, 0.23, 6.1], "500 to 550": [3.7, 0.191, 1.8, 0.19, 8.1], "550 to 600": [3.5, 0.225, 1.8, 0.19, 11.0], "600 to 650": [4.2, 0.265, 2.3, 0.21, 9.4], "650 to 700": [3.5, 0.31, 2.0, 0.23, 8.7], "700 to 750": [2.4, 0.338, 1.3, 0.26, 5.2], "750 to 800": [2.6, 0.347, 1.3, 0.21, 2.9], "800 to 850": [2.6, 0.232, 0.8, 0.17, 2.3], "850 to 900": [2.6, 0.158, 0.5, 0.11, 2.0], "900 to 950": [1.0, 0.106, 0.1, 0.07, 0.6]}}, "dielectric_response": {"method": "Perturbation theory in r²SCAN+rVV10 by our DFT code, on a shifted 2×2×2 mesh, with the ions' part from the harmonic modes at Γ. One soft mode can dominate that part in a cell, so these are medians over every cell.", "known_error": "These weren't themselves checked against measurements. In 356 oxide cells both constants were a median 2% above those of a method in VASP, whose static constant erred by about 25% against measured oxides. That one was 1.6 to 1.8 times too high for five of nine films with much La or Zr, and only 0.4 to 0.6 of the four highest measured constants, those of Nb₂O₅, SrTa₂O₆, LaLuO₃ and a bismuth borate.", "electronic_dielectric_constant": 4.36, "static_dielectric_constant": 23.9, "mean_born_charges_e": {"La": 4.57, "Nb": 5.58, "O": -2.41}}, "run_times": ["r²SCAN+rVV10 relaxation, perturbation theory with a field and Allen–Feldman sums in our DFT code, 6 runs (101 to 102 atoms): 604 to 800 s each on 16 vCPUs (AMD EPYC, Intel Xeon)."]}